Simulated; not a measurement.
{"formula": "SrCu2O2", "space_group": "I4_1/amd", "property": "the gap and the moments in a hybrid functional", "method": {"name": "a hybrid functional, starting from the crystal as relaxed in r²SCAN", "program": "dft", "settings": {"hybrid": "r2SCAN0"}, "run_in": "r²SCAN0", "as_run": ["The DFT code calculated the crystal as relaxed in r²SCAN, with no atom moved, in r²SCAN0, which has 25% exact exchange at every range, with the rest of exchange and correlation from r²SCAN."], "in_general": "Bands and any moments are made self-consistent in the hybrid from the ground state's magnetic order, with atoms held and without spin–orbit coupling. The less a crystal screens, the more exact exchange it needs. In our tests against 125 nonmagnetic solids' measured gaps, HSE06 was mostly nearer where PBE0 gave under 5 eV, which averaged 0.5 too wide. PBE0 was nearer above. Beyond 6.5 eV both fell short. The DFT code gives the levels and the moments, and our own scripts find the band edges among them."}, "notes": ["The DFT code calculated the crystal as relaxed in r²SCAN, with no atom moved, in r²SCAN0, which has 25% exact exchange at every range, with the rest of exchange and correlation from r²SCAN."], "structure": {"origin_choice": 2, "cell": {"a": 5.459, "c": 9.795}, "sites": [["Sr", "4a", 0, 0.75, 0.125], ["Cu", "8d", 0, 0, 0.5], ["O", "8e", 0, 0.25, 0.1251]], "relaxed_in": "r²SCAN", "starting_structure": "a calculated one from the Materials Project"}, "values": {"band_gap_by_r²SCAN0_in_eV": 4.17}, "notes_on_the_results": {"notes": ["Band gap (r²SCAN0): 4.17 eV, direct, at Γ. r²SCAN's own gap is 2.12 eV, and direct."]}, "run_times": {"this_calculation": ["r²SCAN0 single point with band energies (10 atoms, 75 k-points, bands at 4 k-points): 15 s on 16 vCPUs (AMD EPYC)."]}}